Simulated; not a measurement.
{"formula": "HfNb5Mo6", "space_group": "Immm", "property": "Bader charges", "method": {"name": "r²SCAN, with Bader's analysis of the density", "program": "our DFT code", "known_error": "In our tests on over 100 crystals, our DFT code's and VASP's mean charges of an element differed by 0.01 e in the median, and by about 0.3 e at most, in perchlorates, where our DFT code's match a calculation with all the electrons."}, "notes": ["Sites are numbered by element in the order of the structure's list, and are given only where an element's atoms differ by 0.05 e or more.", "A Bader charge is not an oxidation state: in a salt it's usually smaller, and in an alloy it also counts how the atoms share the space.", "Our own script averages the atoms' charges, and gives any maximum of the density on a bond between two like atoms of a non-metal or metalloid to those atoms.", "Electrons between the atoms, as in an electride, count as an atom's unless the density has a maximum there.", "The values leave out spin–orbit coupling."], "values": {"mean_charges_e": {"Hf": 1.09, "Nb": 0.55, "Mo": -0.64}, "charges_of_unlike_sites_e": {"Mo1": -0.69, "Mo2": -0.62}, "mean_basin_volumes_Å3": {"Hf": 14.0, "Nb": 15.2, "Mo": 18.7}}, "structure": {"cell": {"a": 4.573, "b": 6.47, "c": 13.698}, "sites": [["Hf", "2a", 0, 0, 0], ["Nb", "2d", 0.5, 0, 0.5], ["Nb", "4i", 0, 0, 0.3331], ["Nb", "4j", 0.5, 0, 0.1662], ["Mo", "4h", 0, 0.2443, 0.5], ["Mo", "8l", 0, 0.2528, 0.1689]], "relaxed_in": "r²SCAN", "starting_structure": "a calculated one from the Alexandria database"}, "ground_state": {"method": "r²SCAN", "program": "our DFT code", "energy_above_hull_meV_per_atom": 37, "magnetic_order": "none"}, "run_times": {"this_property": ["Our DFT code, r²SCAN single point with Bader charges (12 atoms, 480 k-points): 22 s on 16 vCPUs (AMD EPYC)."]}}